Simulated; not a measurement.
{"formula": "MgTe", "space_group": "I4/m", "property": "Bader charges", "method": {"name": "r²SCAN+rVV10, with Bader's analysis of the density", "program": "our DFT code", "known_error": "In our tests on over 100 crystals, our DFT code's and VASP's mean charges of an element differed by 0.01 e in the median, and by about 0.3 e at most, in perchlorates, where our DFT code's match a calculation with all the electrons."}, "notes": ["A Bader charge is not an oxidation state: in a salt it's usually smaller, and in an alloy it also counts how the atoms share the space.", "Our own script averages the atoms' charges, and gives any maximum of the density on a bond between two like atoms of a non-metal or metalloid to those atoms.", "The values leave out spin–orbit coupling.", "The remaining notes are on the crystal's structure and ground state.", "The gap in r²SCAN+rVV10 is typically 20 to 30% too narrow, by our tests.", "With spin–orbit coupling a gap in r²SCAN+rVV10 is usually too narrow, so it needn't be nearer the real one than the gap without."], "caution": "The crystal's structure or ground state is in some doubt; see the notes after the results.", "structure": {"cell": {"a": 11.714, "c": 4.55}, "sites": [["Mg", "8h", 0.1337, 0.2948, 0], ["Te", "8h", 0.1007, 0.7234, 0]], "relaxed_in": "r²SCAN+rVV10", "starting_structure": "a calculated one from the Alexandria database"}, "values": {"mean_charges_e": {"Mg": 1.61, "Te": -1.61}, "mean_basin_volumes_Å3": {"Mg": 7.7, "Te": 62.0}}, "ground_state": {"method": "r²SCAN+rVV10", "program": "our DFT code", "energy_above_hull_meV_per_atom": 111, "magnetic_order": "none"}, "notes_on_the_results": {"notes": ["The basins leave out 11% of the cell, where the density is under 0.001 electrons per bohr³.", "The remaining notes are on the crystal's structure and ground state.", "The crystal lies 111 meV per atom above another structure of this formula, a measured one (COD 1538744) in space group P6_3mc."]}, "run_times": {"this_property": ["Our DFT code, r²SCAN+rVV10 single point with Bader charges (8 atoms, 160 k-points): 27 s on 4 vCPUs (Intel Xeon)."]}}